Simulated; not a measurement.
{"formula": "Sr2FeZrO6", "space_group": "Fm-3m", "property": "electric field gradients and quadrupole couplings", "method": {"name": "r²SCAN+U (U = 2.5 eV on Fe)", "program": "dft", "known_error": "In our tests on 74 crystals, none a known magnet or with a U, 83 quadrupole couplings lay typically 10% from the measured ones, but small ones can be far off, and in four salts with nearly degenerate d orbitals Fe's Mössbauer splittings were mostly 1.6 to 3 times too large."}, "notes": ["The gradients are for atoms at rest. Vzz is the tensor's principal value of largest size. A coupling is the size of eQVzz/h, for the isotope's tabulated quadrupole moment Q (Stone, IAEA, INDC(NDS)-0833, 2021).", "The gradients are those of the magnetic state, whose order, uneven filling of the orbitals or slight distortion can give a site a gradient or an asymmetry that the structure's symmetry forbids. Where it makes a site's atoms differ, the largest is given. An NQR line leaves out the hyperfine field of that order, which would split it.", "The remaining notes are on the crystal's structure and ground state.", "r²SCAN+U can choose the wrong magnetic order, or give one to a crystal that really has none."], "caution": "Some of these results are doubtful; see the notes after them.", "structure": {"cell": {"a": 7.987}, "sites": [["Sr", "8c", 0.25, 0.25, 0.25], ["Fe", "4a", 0, 0, 0], ["Zr", "4b", 0.5, 0.5, 0.5], ["O", "24e", 0.2422, 0, 0]], "relaxed_in": "r²SCAN+U (U = 2.5 eV on Fe)", "starting_structure": "a calculated one from the Materials Project"}, "values": {"sites": {"Sr": {"Vzz_1e21_V_per_m2": 0.0}, "Fe": {"Vzz_1e21_V_per_m2": null}, "Zr": {"Vzz_1e21_V_per_m2": null}, "O": {"Vzz_1e21_V_per_m2": 5.76, "asymmetry": 0.01, "Vzz_axis": "along ⟨100⟩ (along its bonds to Fe and Zr)", "isotope": "17O", "quadrupole_coupling_size_MHz": 3.57, "highest_NQR_line_MHz": 1.07}}}, "ground_state": {"method": "r²SCAN+U", "program": "dft", "energy_above_hull_meV_per_atom": 53, "magnetic_order": "antiferromagnetic"}, "notes_on_the_results": {"notes": ["In 10²¹ V/m², Vzz comes out as −0.02 (asymmetry 0.00) at Fe and −0.04 (asymmetry 0.00) at Zr. That isn't given as a value, since it changes much with the k-points.", "Among the atoms of O, Vzz lies along 3 different directions.", "By Löwdin's projections, O's p orbital along the axis of Vzz holds 1.56 electrons, and the two across it 1.72 each on average. These counts move charge from anions to cations, so they compare only between sites with like neighbours, and to about 0.03 electron. In our tests an imbalance of under 0.2 electron followed the gradient poorly.", "The remaining notes are on the crystal's structure and ground state.", "The Fe ions lie on a symmetry axis and, by a rough count from the net moment, may have their d level partly filled, and no run started from a Jahn–Teller distortion that alternates from ion to ion. So r²SCAN+U could have missed a gap that needs such a distortion, or an order of the orbitals or charges.", "The electrons with a U may settle in several states, and this is the lowest that a search found in this cell.", "The crystal comes out as a metal with its U, which suits insulators: a U favours moments, and an order of charges or orbitals that would open a gap can be missed."]}, "run_times": {"this_property": ["r²SCAN+U single point with electric field gradients, 2 runs (20 atoms, spin-polarised): 28 s (392 k-points) and 43 s (720 k-points) on 16 vCPUs (AMD EPYC).", "r²SCAN+U single point (20 atoms, 512 k-points, spin-polarised): 51 s on 16 vCPUs (AMD EPYC).", "Together these used 33 vCPU-minutes."]}}